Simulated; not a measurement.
{"formula": "ScNi4Cu2", "space_group": "I4/mmm", "property": "Bader charges", "method": {"name": "r²SCAN, with Bader's analysis of the density", "program": "our DFT code", "known_error": "In our tests on over 100 crystals, our DFT code's and VASP's mean charges of an element differed by 0.01 e in the median, and by about 0.3 e at most, in perchlorates, where our DFT code's match a calculation with all the electrons."}, "notes": ["A Bader charge is not an oxidation state: in a salt it's usually smaller, and in an alloy it also counts how the atoms share the space.", "Our own script averages the atoms' charges, and gives any maximum of the density on a bond between two like atoms of a non-metal or metalloid to those atoms.", "Electrons between the atoms, as in an electride, count as an atom's unless the density has a maximum there."], "structure": {"cell": {"a": 6.016, "c": 4.713}, "sites": [["Sc", "2a", 0, 0, 0], ["Ni", "8h", 0.3044, 0.3044, 0], ["Cu", "4d", 0, 0.5, 0.25]], "relaxed_in": "r²SCAN", "starting_structure": "a calculated one from the Alexandria database"}, "values": {"mean_charges_e": {"Sc": 1.61, "Ni": -0.35, "Cu": -0.1}, "mean_basin_volumes_Å3": {"Sc": 10.2, "Ni": 13.0, "Cu": 11.6}}, "ground_state": {"method": "r²SCAN", "program": "our DFT code", "energy_above_hull_meV_per_atom": 109, "magnetic_order": "none"}, "run_times": {"this_property": ["Our DFT code, r²SCAN single point with Bader charges (7 atoms, 11×11×11 k-mesh): 39 s on 4 vCPUs (Intel Xeon)."]}}